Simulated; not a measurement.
{"formula": "Ga3AsS3", "space_group": "Cm", "property": "Pockels effect", "method": {"name": "r²SCAN perturbation theory for χ⁽²⁾, the Raman tensors, the Born charges and the vibrations at Γ, in a clamped cell at 0 K and at low optical frequency", "program": "The DFT code, with our own scripts for combining those by Veithen, Gonze and Ghosez's formula", "known_error": "In our tests on three crystals whose gaps in r²SCAN are under 1.5 eV, CdSe's r was 0.9 times the measured one, GaAs's 1.4 times, and CuCl's had the wrong sign."}, "notes": ["r is in Voigt's notation, with x along a, y along b and z normal to both. Symmetry gives the entries that aren't listed, and all change sign in the inverted crystal.", "Each largest value is over all polarisations of the light and directions of the field. The field's sense, which isn't given, is the one that makes r positive, and its parts' signs follow that.", "A field E changes the refractive index n by −n³rE/2.", "The electrons' and the ions' parts are given for the six largest entries only.", "The remaining notes are on the crystal's structure and ground state.", "The gap in r²SCAN is typically 20 to 30% too narrow, by our tests."], "values": {"largest_r_pm_per_V": 3.58, "largest_n3r_pm_per_V": 58.3, "largest_n3r_over_the_permittivity_along_the_field_pm_per_V": 6.38, "of_the_largest_r": {"light_polarised": "at θ = 75° from z and φ = 0° from x", "field": "at θ = 80° from z and φ = 0° from x", "electrons_part_pm_per_V": 3.81, "ions_part_pm_per_V": -0.23, "clamped_permittivity_along_the_field": 9.17, "vibrations_that_give_most": [{"frequency_cm-1": 146, "part_pm_per_V": 1.11, "kinetic_energy": "49% on Ga, 37% on S and 14% on As"}, {"frequency_cm-1": 201, "part_pm_per_V": -0.55, "kinetic_energy": "75% on Ga and 24% on S"}, {"frequency_cm-1": 341, "part_pm_per_V": -0.33, "kinetic_energy": "74% on S and 24% on Ga"}]}, "r_pm_per_V": {"r11": -3.1, "r42": 1.86, "r33": -1.48, "r51": -1.45, "r31": 1.36, "r23": 1.22, "r53": 1.21, "r13": -1.19, "r62": -0.45, "r21": -0.07}, "electrons_parts_pm_per_V": {"r11": -3.38, "r42": 1.46, "r33": -1.19, "r51": -1.41, "r31": 1.45, "r23": 1.36}, "ions_parts_pm_per_V": {"r11": 0.28, "r42": 0.4, "r33": -0.3, "r51": -0.04, "r31": -0.09, "r23": -0.15}, "refractive_indices_for_light_polarised": {"at θ = 30° from z and φ = 0° from x": 2.508, "at θ = 60° from z and φ = 180° from x": 2.562, "along b": 2.607}}, "structure": {"cell": {"a": 12.757, "b": 3.783, "c": 6.638, "beta": 99.28}, "sites": [["Ga", "2a", 0, 0, 0], ["Ga", "2a", 0.2238, 0, 0.7624], ["Ga", "2a", 0.4926, 0, 0.4969], ["As", "2a", 0.418, 0, 0.8096], ["S", "2a", 0.1756, 0, 0.0666], ["S", "2a", 0.6749, 0, 0.5527], ["S", "2a", 0.9311, 0, 0.3077]], "relaxed_in": "r²SCAN", "starting_structure": "a calculated one, made by putting other elements into a structure from the Materials Project or the Crystallography Open Database and relaxing it with the learned potential PET-OMat"}, "ground_state": {"method": "r²SCAN", "program": "dft", "energy_above_hull_meV_per_atom": 22, "magnetic_order": "none"}, "notes_on_the_results": {"notes": ["The electrons' response keeps r²SCAN's own gap, which is about 1.2 eV on its k-mesh, though a mesh can miss the band edges. The cell is clamped, as above its acoustic resonances, so the part that a piezoelectric strain adds is left out.", "The product n³r is largest for about the same light and field as r.", "The ratio of n³r to the clamped permittivity along the field is largest for about the same light and field as r."]}, "run_times": {"this_property": ["r²SCAN DFPT Raman tensors and χ⁽²⁾ with their ground state (7 atoms, 144 k-points, 1,568-point k-mesh for the density and further k-points of its own for the field's response): 6.2 min on 16 vCPUs (AMD EPYC).", "r²SCAN DFPT Γ-point phonons, permittivity and Born charges with their ground state (7 atoms, 128 k-points, 432-point k-mesh for the density and further k-points of its own for the field's response): 67 s on 16 vCPUs (AMD EPYC).", "Together these used 2.0 vCPU-hours."]}}